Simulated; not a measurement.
{"formula": "Ag5Cu2F12", "space_group": "C2/m", "property": "phonon spectrum", "method": {"name": "harmonic phonons by finite displacements in r²SCAN", "program": "Our DFT code for the forces and phonopy 4.13 for the interpolation, with our own scripts for the force constants and sums", "known_error": "In our tests of r²SCAN, 11 of 136 crystals with a measured structure had an imaginary mode, and in 7 crystals whose lowest mode was at 20i to 73i cm⁻¹, VASP's lay within 9 cm⁻¹ of it."}, "notes": ["The force constants are from frozen waves at 6 distinct wavevectors, on a superlattice that is at least 12 Å across.", "The electrons are smeared by 0.15 eV, which weakens any anomaly that comes from the Fermi surface.", "The zone's boundary is listed only where a wave doubles the cell.", "The k-points can move a metal's low modes far: in our tests a denser mesh raised one by half in one metal, and made a large imaginary one real in another.", "The spectrum is that of this magnetic state, and weak moments that the real metal lacks could hide an instability.", "The dispersion's lines are in the reciprocal axes of the conventional cell, and run from Γ up to the wave that doubles the primitive cell. A point with * is interpolated, which is least sure for the lowest branches, and can make a real mode imaginary.", "A negative frequency is an imaginary one.", "Wavevectors q are in the reciprocal axes of the conventional cell.", "The remaining notes are on the crystal's structure and ground state.", "Without a U, r²SCAN can turn an insulating oxide or halide with moments into a metal.", "r²SCAN can give a metal moments that are too large, or that the real one lacks, and can choose the wrong order."], "caution": "Some of these results are doubtful; see the notes after them.", "structure": {"cell": {"a": 12.457, "b": 6.051, "c": 7.192, "beta": 107.42}, "sites": [["Ag", "2a", 0, 0, 0], ["Ag", "4i", 0.3017, 0, 0.6803], ["Ag", "4i", 0.2996, 0, 0.1144], ["Cu", "4h", 0, 0.25, 0.5], ["F", "4i", 0.0041, 0, 0.3282], ["F", "4i", 0.4963, 0, 0.6787], ["F", "8j", 0.131, 0.2329, 0.0586], ["F", "8j", 0.1577, 0.261, 0.5911]], "relaxed_in": "r²SCAN", "starting_structure": "a calculated one from the Alexandria database"}, "values": {"has_imaginary_modes": true, "most_imaginary_frequency_cm-1": -122, "most_imaginary_at": "q = (1/2, 1/2, 1/2)", "highest_frequency_cm-1": 506, "optical_frequencies_at_gamma_cm-1": [-106, 48, 57, 63, 67, 77, 79, 84, 87, 88, 92, 97, 98, 111, 111, 113, 117, 123, 134, 140, 148, 154, 160, 163, 168, 186, 189, 196, 198, 203, 204, 205, 220, 220, 221, 225, 266, 269, 274, 277, 277, 301, 306, 345, 360, 362, 386, 388, 406, 416, 430, 434, 493, 493], "frequencies_at_zone_boundary_cm-1": {"q = (1/2, 1/2, 1/2)": [-122, 40, 48, 56, 58, 60, 63, 74, 75, 84, 86, 88, 91, 101, 102, 109, 117, 118, 122, 123, 125, 136, 140, 143, 148, 151, 153, 161, 169, 189, 192, 196, 199, 219, 220, 220, 234, 240, 241, 245, 258, 264, 272, 275, 277, 290, 303, 345, 347, 392, 395, 400, 421, 424, 445, 493, 496], "q = (1, 0, 0)": [-102, 28, 40, 51, 51, 58, 64, 70, 71, 81, 85, 88, 90, 93, 97, 97, 103, 105, 111, 125, 130, 132, 134, 142, 144, 160, 164, 169, 173, 180, 189, 196, 201, 207, 210, 216, 218, 220, 234, 259, 265, 265, 267, 273, 306, 310, 342, 360, 362, 388, 391, 410, 421, 426, 434, 483, 506], "q = (1, 0, 1/2)": [-94, -44, 44, 47, 54, 55, 62, 70, 72, 73, 81, 85, 87, 90, 104, 105, 107, 117, 118, 120, 121, 125, 136, 139, 141, 144, 152, 167, 170, 173, 191, 195, 195, 203, 205, 213, 215, 219, 225, 231, 264, 265, 266, 291, 307, 311, 348, 360, 364, 366, 392, 410, 422, 424, 447, 484, 506], "q = (0, 0, 1/2)": [-91, 26, 33, 36, 39, 60, 67, 68, 76, 80, 80, 88, 89, 95, 105, 106, 108, 111, 115, 120, 124, 125, 129, 139, 154, 154, 157, 161, 165, 176, 192, 194, 197, 203, 207, 211, 217, 222, 224, 226, 268, 273, 278, 301, 301, 307, 352, 360, 363, 365, 385, 405, 417, 430, 447, 492, 493], "q = (1/2, 1/2, 0)": [35, 48, 53, 54, 57, 60, 67, 68, 76, 77, 85, 90, 97, 100, 101, 113, 118, 118, 122, 126, 126, 135, 142, 146, 149, 154, 164, 164, 168, 192, 193, 202, 207, 214, 217, 221, 222, 233, 253, 258, 264, 265, 268, 274, 275, 285, 306, 347, 372, 390, 396, 401, 421, 425, 430, 493, 496]}, "dispersion_cm-1": {"(ζ, 0, 0)": {"ζ = 0": [-106, 0, 0, 0, 48, 57, 63, 67, 77, 79, 84, 87, 88, 92, 97, 98, 111, 111, 113, 117, 123, 135, 140, 148, 154, 160, 163, 168, 186, 189, 196, 198, 203, 204, 205, 220, 220, 221, 225, 266, 269, 274, 277, 277, 301, 306, 345, 360, 362, 386, 388, 406, 416, 430, 434, 493, 493], "ζ = 1/2*": [-104, 16, 29, 43, 54, 58, 59, 72, 76, 76, 80, 86, 88, 94, 94, 97, 108, 114, 115, 117, 124, 131, 133, 142, 153, 157, 169, 177, 183, 184, 189, 190, 201, 207, 209, 217, 219, 223, 228, 264, 266, 270, 271, 274, 304, 309, 343, 360, 362, 388, 389, 408, 420, 425, 434, 489, 500], "ζ = 1": [-102, 28, 40, 51, 51, 58, 64, 70, 71, 81, 85, 88, 90, 93, 97, 97, 103, 105, 111, 125, 130, 132, 134, 142, 144, 160, 164, 169, 173, 180, 189, 196, 201, 207, 210, 216, 218, 220, 234, 259, 265, 265, 267, 273, 306, 310, 342, 360, 362, 388, 391, 410, 421, 426, 434, 483, 506]}, "(0, ζ, 0)": {"ζ = 0": [-106, 0, 0, 0, 48, 57, 63, 67, 77, 79, 84, 87, 88, 92, 97, 98, 111, 111, 113, 117, 123, 135, 140, 148, 154, 160, 163, 168, 186, 189, 196, 198, 203, 204, 205, 220, 220, 221, 225, 266, 269, 274, 277, 277, 301, 306, 345, 360, 362, 386, 388, 406, 416, 430, 434, 493, 493], "ζ = 1/2*": [34, 50, 53, 53, 57, 57, 63, 72, 73, 83, 89, 92, 93, 94, 108, 111, 116, 119, 125, 125, 129, 137, 140, 148, 150, 152, 156, 169, 169, 187, 195, 197, 208, 216, 220, 220, 223, 233, 253, 258, 264, 265, 267, 274, 276, 285, 306, 347, 372, 391, 397, 400, 418, 427, 430, 488, 500], "ζ = 1": [-102, 28, 40, 51, 51, 58, 64, 70, 71, 81, 85, 88, 90, 93, 97, 97, 103, 105, 111, 125, 130, 132, 134, 142, 144, 160, 164, 169, 173, 180, 189, 196, 201, 207, 210, 216, 218, 220, 234, 259, 265, 265, 267, 273, 306, 310, 342, 360, 362, 388, 391, 410, 421, 426, 434, 483, 506]}, "(0, 0, ζ)": {"ζ = 0": [-106, 0, 0, 0, 48, 57, 63, 67, 77, 79, 84, 87, 88, 92, 97, 98, 111, 111, 113, 117, 123, 135, 140, 148, 154, 160, 163, 168, 186, 189, 196, 198, 203, 204, 205, 220, 220, 221, 225, 266, 269, 274, 277, 277, 301, 306, 345, 360, 362, 386, 388, 406, 416, 430, 434, 493, 493], "ζ = 1/4*": [-99, 16, 17, 37, 50, 50, 56, 73, 75, 81, 84, 87, 92, 96, 96, 104, 108, 110, 111, 121, 126, 136, 136, 139, 156, 157, 162, 166, 181, 190, 192, 195, 197, 202, 209, 213, 221, 222, 224, 227, 268, 273, 278, 297, 301, 307, 348, 360, 363, 373, 386, 405, 417, 430, 443, 493, 493], "ζ = 1/2": [-91, 26, 33, 36, 39, 60, 67, 68, 76, 80, 80, 88, 89, 95, 105, 106, 108, 111, 115, 120, 124, 125, 129, 139, 154, 154, 157, 161, 165, 176, 192, 194, 197, 203, 207, 211, 217, 222, 224, 226, 268, 273, 278, 301, 301, 307, 352, 360, 363, 365, 385, 405, 417, 430, 447, 492, 493]}}, "density_of_states": {"bin_width_cm-1": 40, "percent_of_modes": [2, 13, 16, 13, 10, 12, 8, 6, 3, 5, 6, 1, 4], "percent_imaginary": 1.5}, "mean_frequency_cm-1": null, "zero_point_energy_meV_per_atom": null, "vibrational_entropy_J_per_K_mol_atoms": null, "isochoric_heat_capacity_J_per_K_mol_atoms": null}, "ground_state": {"method": "r²SCAN", "program": "our DFT code", "energy_above_hull_meV_per_atom": 29, "magnetic_order": "ferromagnetic", "kind_of_order_is_decided_in_this_method": false}, "notes_on_the_results": {"notes": ["The imaginary modes weren't calculated again with more k-points, although too few can make one where the bands are steep.", "There are imaginary modes at 5 of the 6 wavevectors that were calculated. The lowest calculated mode is 122i cm⁻¹ at q = (1/2, 1/2, 1/2). It has 84% of its kinetic energy on F and 12% on Cu. F moves furthest. So in r²SCAN the crystal would distort at 0 K, but that functional can invent such a mode in a magnetic metal. In our test it gave a stable ferromagnet (hcp Co) a mode of about 250i cm⁻¹ in two codes, where PBEsol has a real one at 266 cm⁻¹.", "The sums over the modes don't count as values, since they need every mode to be real. With every imaginary mode, which is 1.5% of all, taken as a real one of the same size, the sums over the zone give a mean frequency of 201 cm⁻¹, a zero-point energy of 37.4 meV per atom, and at 298 K an entropy of 32.3 and a heat capacity of 22.6 J/(K·mol of atoms). The lowest gap in the spectrum runs from 410 to 416 cm⁻¹.", "It's calculated as a metal, without LO–TO splitting, so if the real crystal has a gap, the top of each band of modes may be too low.", "The forces are those of its calculated ferromagnetic order at 0 K.", "The remaining notes are on the crystal's structure and ground state.", "The magnetic order is undecided, since the lowest states are too close to rank with confidence."]}, "run_times": {"this_property": ["Our DFT code, r²SCAN single point, 150 runs (spin-polarised): from 51 s (19 atoms, 192 k-points) to 3.6 min (38 atoms, 96 k-points) on 16 vCPUs (AMD EPYC), summing to 5.7 h.", "phonopy, phonon spectrum and thermal properties from given force constants (19 atoms): 3 s on 4 vCPUs (AMD EPYC).", "phonopy, phonon density of states from given force constants (19 atoms): 2 s on 4 vCPUs (AMD EPYC).", "phonopy, phonon dispersion from given force constants (19 atoms): 2 s on 4 vCPUs (AMD EPYC).", "Together these used 92 vCPU-hours."]}}